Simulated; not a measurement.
{"formula": "Ca3V2Cu2P4", "space_group": "P-3m1", "property": "plasma frequency and Fermi velocity", "method": {"name": "r²SCAN", "program": "The DFT code and BoltzTraP2 26.3.1", "known_error": "In our tests on 28 metals, its plasma frequencies missed the measured ones by 13% in the median and were mostly too high, most of all in the magnets Fe and FeSn, at 1.7 and 2.6 times the measured."}, "notes": ["BoltzTraP2 interpolated the bands from 415 irreducible k-points. The sums over the Fermi surface are at 300 K, without spin–orbit coupling. The plasma frequency is Drude's, unscreened. All electrons are taken to have one mean free path λ, which isn't calculated. Correlations that make electrons heavier are left out.", "These are the figures of the magnetic order that is given, and can change much with that order."], "caution": "Some of these results are doubtful; see the notes after them.", "structure": {"cell": {"a": 3.944, "c": 15.04}, "sites": [["Ca", "1a", 0, 0, 0], ["Ca", "2c", 0, 0, 0.2679], ["V", "2d", "1/3", "2/3", 0.4477], ["Cu", "2d", "1/3", "2/3", 0.8653], ["P", "2d", "1/3", "2/3", 0.1328], ["P", "2d", "1/3", "2/3", 0.6096]], "relaxed_in": "r²SCAN", "starting_structure": "a calculated one from the Open Quantum Materials Database"}, "values": {"plasma_frequency_eV": 2.34, "rms_fermi_velocity_1e5_m_per_s": 3.49, "resistivity_times_mean_free_path_1e-16_ohm_m2": 34.3, "lowest_plasma_frequency_eV": 0.15, "highest_plasma_frequency_eV": 2.86, "resistivity_times_mean_free_path_along_best_axis_1e-16_ohm_m2": 22.9, "resistivity_times_mean_free_path_along_worst_axis_1e-16_ohm_m2": null}, "ground_state": {"method": "r²SCAN", "program": "dft", "energy_above_hull_meV_per_atom": 54, "magnetic_order": "antiferromagnetic"}, "notes_on_the_results": {"notes": ["The plasma frequency is 2.86 eV in the ab plane and 0.15 along c, with a root mean square of 2.34. On their own k-mesh, these sums have 0.32 states per eV and atom at the Fermi level.", "The resistivity times λ is 22.9 × 10⁻¹⁶ Ω m² in the ab plane and 6400 along c, with a harmonic mean of 34.3. A product of over 999 isn't given as a value, since it is only rough, and the k-mesh's noise can make it far too low.", "A plasma frequency under 0.2 eV may be mostly the k-mesh's noise.", "The remaining notes are on the crystal's structure and ground state.", "Only some starts reach its moments, and DFT often gives such a metal moments that the real one lacks, so this one's may not be real."]}, "run_times": {"this_property": ["r²SCAN single point with band energies, 6 runs (22 atoms, 338 k-points, spin-polarised): from 34 s (bands at 27 k-points) to 2.3 min (bands at 320 k-points) on 16 vCPUs, summing to 8.6 min.", "BoltzTraP2, band interpolation and Boltzmann transport, 3 runs (22 atoms): from 5 s (26 bands, 27 irreducible k-points) to 8 s (28 bands, 415 irreducible k-points) on 4 vCPUs (Intel Xeon), summing to 18 s.", "Together these used 2.3 vCPU-hours."]}}